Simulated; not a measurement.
{"formula": "LaRhPN", "space_group": "P4/nmm", "property": "electric field gradients and quadrupole couplings", "method": {"name": "r²SCAN", "program": "dft", "known_error": "In our tests on 74 crystals, 83 quadrupole couplings of various elements lay typically 10% from the measured ones, and within 25% four times in five, though small ones can be far off."}, "notes": ["The gradients are for atoms at rest. Vzz is the tensor's principal value of largest size. A coupling is the size of eQVzz/h, for the isotope's tabulated quadrupole moment Q (Stone, IAEA, INDC(NDS)-0833, 2021)."], "caution": "Some of these results are doubtful; see the notes after them.", "values": {"sites": {"La": {"Vzz_1e21_V_per_m2": -10.6, "asymmetry": 0.0, "isotope": "139La", "quadrupole_coupling_size_MHz": 52.8, "highest_NQR_line_MHz": 11.3}, "Rh": {"Vzz_1e21_V_per_m2": -6.35, "asymmetry": 0.0}, "P": {"Vzz_1e21_V_per_m2": 1.15, "asymmetry": 0.0}, "N": {"Vzz_1e21_V_per_m2": 1.22, "asymmetry": 0.0, "Vzz_axis": "along c (towards a neighbouring P)", "isotope": "14N", "quadrupole_coupling_size_MHz": 0.601, "highest_NQR_line_MHz": 0.451}}}, "structure": {"origin_choice": 2, "cell": {"a": 3.92, "c": 8.229}, "sites": [["La", "2c", 0.25, 0.25, 0.3369], ["Rh", "2a", 0.75, 0.25, 0], ["P", "2c", 0.25, 0.25, 0.8417], ["N", "2c", 0.25, 0.25, 0.6369]], "relaxed_in": "r²SCAN", "starting_structure": "a calculated one from the Alexandria database"}, "ground_state": {"method": "r²SCAN", "program": "dft", "energy_above_hull_meV_per_atom": 0, "magnetic_order": "none"}, "notes_on_the_results": {"notes": ["By Löwdin's projections, N's p orbital along the axis of Vzz holds 1.33 electrons, and the two across it 1.45 each on average. These counts move charge from anions to cations, so they compare only between sites with like neighbours, and to about 0.03 electron. In our tests an imbalance of under 0.2 electron followed the gradient poorly.", "At La, Rh and P, a coarser mesh of k-points may change the gradient by up to a quarter, or by 0.04 × 10²¹ V/m² where it is small."]}, "run_times": {"this_property": ["r²SCAN single point with electric field gradients (8 atoms, 3,150 k-points): 14 s on 16 vCPUs (AMD EPYC).", "r²SCAN single point with electric field gradients (8 atoms, 1,440 k-points): 19 s on 4 vCPUs (AMD EPYC).", "r²SCAN single point (8 atoms, 648 k-points): 19 s on 4 vCPUs (AMD EPYC).", "Together these used 6.3 vCPU-minutes."]}}